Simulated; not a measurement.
{"formula": "TiPtCuZn", "space_group": "F-43m", "property": "Bader charges", "method": {"name": "r²SCAN, with Bader's analysis of the density", "program": "our DFT code", "known_error": "In our tests on over 100 crystals, our DFT code's and VASP's mean charges of an element differed by 0.01 e in the median, and by about 0.3 e at most, in perchlorates, where our DFT code's match a calculation with all the electrons."}, "notes": ["A Bader charge is not an oxidation state: in a salt it's usually smaller, and in an alloy it also counts how the atoms share the space.", "Our own script averages the atoms' charges, and gives any maximum of the density on a bond between two like atoms of a non-metal or metalloid to those atoms.", "Electrons between the atoms, as in an electride, count as an atom's unless the density has a maximum there.", "The values leave out spin–orbit coupling."], "structure": {"cell": {"a": 6.09}, "sites": [["Ti", "4a", 0, 0, 0], ["Pt", "4c", 0.25, 0.25, 0.25], ["Cu", "4d", 0.75, 0.75, 0.75], ["Zn", "4b", 0.5, 0.5, 0.5]], "relaxed_in": "r²SCAN", "starting_structure": "a calculated one from the Open Quantum Materials Database"}, "values": {"mean_charges_e": {"Ti": 1.53, "Pt": -1.56, "Cu": -0.26, "Zn": 0.29}, "mean_basin_volumes_Å3": {"Ti": 9.5, "Pt": 21.8, "Cu": 13.4, "Zn": 11.8}}, "ground_state": {"method": "r²SCAN", "program": "our DFT code", "energy_above_hull_meV_per_atom": 38, "magnetic_order": "none"}, "run_times": {"this_property": ["Our DFT code, r²SCAN single point with Bader charges (4 atoms, 16×16×16 k-mesh): 15 s on 4 vCPUs (AMD EPYC)."]}}